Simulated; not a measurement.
{"series": "Capture at the levels of Si_Hf–W_Hf in Hf₀.₅Zr₀.₅O₂ in hafnia's polar orthorhombic form, with Hf and Zr in alternate (001) planes", "what_changes": "the charge", "about": "These values are gathered from the members' own records, and the series may have further members that aren't given here. A pair of members is compared in the methods that have both. The methods disagree on it if two put it in opposite orders, each by more than any stated margin, and it's otherwise too close to tell if one is within that margin. Signs are counted likewise. A percentage is null where the mean size is within the margin. Agreement between methods doesn't show that they're right.", "quantities": [{"quantity": "the level above the valence band, in eV", "methods_and_checks": ["DFT, in supercells of 120 to 224 sites, with the screened hybrid HSE06, r²SCAN with 1/ε∞ of exact exchange (DD-r²SCAN), the middle-range hybrid HISS and plain r²SCAN. Each has its own band edges and its own curves, along the line between the two charges' minima. A small v is a vacancy. HSE06's levels passed their lab check, missing 55 measured ones, mostly in Si, Ge and GaN, by 0.13 eV on average (10% of the gap), while HISS's and r²SCAN's failed it. HSE06's differences within a host missed by 0.14 eV, nearly their own mean size, its only three in oxides were about 0.4 eV too shallow, and no gate oxide or silicon nitride was checked."], "members": [{"member": "(+2/+1)", "HSE06": 3.28, "DD-r²SCAN": 3.55, "HISS": 3.64, "r²SCAN": 2.67}, {"member": "(+1/0)", "HSE06": 3.86, "DD-r²SCAN": 4.13, "HISS": 4.34, "r²SCAN": 3.17}, {"member": "(0/-1)", "note": "Its own record has further notes.", "HSE06": 4.38, "DD-r²SCAN": 4.7, "HISS": 4.99, "r²SCAN": 3.63}, {"member": "(-1/-2)", "note": "-2 is never the stable charge.", "HSE06": 5.11, "DD-r²SCAN": 5.58, "HISS": 5.98, "r²SCAN": 4.19}], "agreement": {"margin": 0.03, "all methods": {"on_each_member's_sign": {"agree": 4, "disagree": 0}, "on_each_pair's_order": {"agree": 6, "disagree": 0}}, "DD-r²SCAN against HSE06": {"on_each_member's_sign": {"agree": 4, "disagree": 0}, "on_each_pair's_order": {"agree": 6, "disagree": 0}, "mean_difference": 0.333, "mean_absolute_difference_as_percent_of_the_mean_size": 8.0, "mean_absolute_difference_in_changes_between_members_as_percent_of_their_mean_size": 10.8}, "HISS against HSE06": {"on_each_member's_sign": {"agree": 4, "disagree": 0}, "on_each_pair's_order": {"agree": 6, "disagree": 0}, "mean_difference": 0.58, "mean_absolute_difference_as_percent_of_the_mean_size": 14.0, "mean_absolute_difference_in_changes_between_members_as_percent_of_their_mean_size": 27.6}, "r²SCAN against HSE06": {"on_each_member's_sign": {"agree": 4, "disagree": 0}, "on_each_pair's_order": {"agree": 6, "disagree": 0}, "mean_difference": -0.742, "mean_absolute_difference_as_percent_of_the_mean_size": 17.9, "mean_absolute_difference_in_changes_between_members_as_percent_of_their_mean_size": 16.5}}}, {"quantity": "the mean of the two charges' relaxation energies, in eV", "methods_and_checks": ["DFT, in supercells of 120 to 224 sites, with the screened hybrid HSE06, r²SCAN with 1/ε∞ of exact exchange (DD-r²SCAN), the middle-range hybrid HISS and plain r²SCAN. Each has its own band edges and its own curves, along the line between the two charges' minima. A small v is a vacancy. These missed their lab check: 20 in HSE06, mostly in GaN, were too large by 0.17 eV on average (53% of their mean), as an offset and not a factor, though changes within a host were good to 28%."], "members": [{"member": "(+2/+1)", "HSE06": 0.98, "DD-r²SCAN": 1.02, "HISS": 1.08, "r²SCAN": 0.88}, {"member": "(+1/0)", "HSE06": 0.89, "DD-r²SCAN": 0.93, "HISS": 0.99, "r²SCAN": 0.79}, {"member": "(0/-1)", "note": "Its own record has further notes.", "HSE06": 1.08, "DD-r²SCAN": 1.13, "HISS": 1.17, "r²SCAN": 0.97}, {"member": "(-1/-2)", "note": "-2 is never the stable charge. HSE06's, DD-r²SCAN's, HISS's and r²SCAN's rest on an extended curve.", "HSE06": 1.1, "DD-r²SCAN": 1.15, "HISS": 1.18, "r²SCAN": 1.05}], "agreement": {"margin": 0.03, "all methods": {"on_each_member's_sign": {"agree": 4, "disagree": 0}, "on_each_pair's_order": {"agree": 5, "disagree": 0}}, "DD-r²SCAN against HSE06": {"on_each_member's_sign": {"agree": 4, "disagree": 0}, "on_each_pair's_order": {"agree": 5, "disagree": 0}, "mean_difference": 0.045, "mean_absolute_difference_as_percent_of_the_mean_size": 4.4, "mean_absolute_difference_in_changes_between_members_as_percent_of_their_mean_size": 5.5}, "HISS against HSE06": {"on_each_member's_sign": {"agree": 4, "disagree": 0}, "on_each_pair's_order": {"agree": 5, "disagree": 0}, "mean_difference": 0.0925, "mean_absolute_difference_as_percent_of_the_mean_size": 9.1, "mean_absolute_difference_in_changes_between_members_as_percent_of_their_mean_size": 9.6}, "r²SCAN against HSE06": {"on_each_member's_sign": {"agree": 4, "disagree": 0}, "on_each_pair's_order": {"agree": 5, "disagree": 0}, "mean_difference": -0.09, "mean_absolute_difference_as_percent_of_the_mean_size": 8.9, "mean_absolute_difference_in_changes_between_members_as_percent_of_their_mean_size": 24.7}}}, {"quantity": "the classical barrier to capturing an electron, in eV, where the level is in the gap and the curves give one under 2.5", "methods_and_checks": ["DFT, in supercells of 120 to 224 sites, with the screened hybrid HSE06, r²SCAN with 1/ε∞ of exact exchange (DD-r²SCAN), the middle-range hybrid HISS and plain r²SCAN. Each has its own band edges and its own curves, along the line between the two charges' minima. A small v is a vacancy. These missed their lab check: half of 16 in HSE06 were 0.12 to 2.3 eV where the measured activation energy is under 0.09, so a high one doesn't show that the real capture is slow."], "members": [{"member": "(+2/+1)", "note": "HSE06's, DD-r²SCAN's and HISS's rest on an extended curve.", "HSE06": 0.49, "DD-r²SCAN": 0.8, "HISS": 0.76, "r²SCAN": 0.27}, {"member": "(+1/0)", "note": "r²SCAN's rests on an extended curve.", "HSE06": 0.25, "DD-r²SCAN": 0.5, "HISS": 0.37, "r²SCAN": 0.1}, {"member": "(0/-1)", "note": "Its own record has further notes. HSE06's and DD-r²SCAN's rest on an extended curve.", "HSE06": 0.01, "DD-r²SCAN": 0.06, "HISS": 0.03, "r²SCAN": 0.0}, {"member": "(-1/-2)", "note": "-2 is never the stable charge. DD-r²SCAN's and r²SCAN's rest on an extended curve.", "HSE06": 0.08, "DD-r²SCAN": 0.03, "HISS": 0.09}]}, {"quantity": "the classical barrier to capturing a hole, in eV, where the level is in the gap and the curves give one under 2.5", "methods_and_checks": ["DFT, in supercells of 120 to 224 sites, with the screened hybrid HSE06, r²SCAN with 1/ε∞ of exact exchange (DD-r²SCAN), the middle-range hybrid HISS and plain r²SCAN. Each has its own band edges and its own curves, along the line between the two charges' minima. A small v is a vacancy. These missed their lab check: half of 16 in HSE06 were 0.12 to 2.3 eV where the measured activation energy is under 0.09, so a high one doesn't show that the real capture is slow."], "members": [{"member": "(+2/+1)", "HSE06": 1.63, "DD-r²SCAN": 1.92, "HISS": 1.83, "r²SCAN": 1.06}, {"member": "(+1/0)", "note": "HSE06's is over 2.5.", "r²SCAN": 1.77}, {"member": "(0/-1)", "note": "Its own record has further notes. HSE06's is over 2.5. r²SCAN's rests on an extended curve."}, {"member": "(-1/-2)", "note": "-2 is never the stable charge. HSE06's is over 2.5."}]}]}